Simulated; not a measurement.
{"film": "amorphous In–Ga–Zn oxide (In:Ga:Zn = 1:3:6)", "defect": "a proton", "series": "Protons in whole cells of amorphous In–Ga–Zn oxides, from film to film", "method": "Plane-wave PAW DFT in our DFT code, at the one k-point (¼, ¼, ¼) and at the film's own fixed lattice. r²SCAN found the structures, with the middle of a smooth cutoff at 330 eV in the searches and then at 540 eV. HSE06, DD-PBE0 and HISS are single points at those structures, at 510 eV. DD-PBE0 has 1/ε∞ = 0.288 of exact exchange, by the film's calculated ε∞, and HISS is a double range-separated hybrid. An even number of electrons was relaxed without spin, and then tested for a lower magnetic state in r²SCAN, but not in the hybrids. \"HSE06, relaxed\" has each structure converged again in HSE06. The search alone was at the k-point (½, ½, ½). A site is named by the metals about its O in the perfect film. The proton was relaxed from three starts on every O, and from more on the lower ones, with no anneal of the film. The hydride was relaxed in holes throughout the cell, and again about the lowest. A minimum or a hop wasn't kept if its atoms that move over 0.5 Å are 20 or more, and form a chain across the cell, and so join their own images. A glass can relax for good when it's disturbed. So at low or limiting minima the defect was undone and the film relaxed, and any gain of over 0.05 eV was added back there, and at each minimum that is nearer to that film than to the first. That test can miss a gain, so a low site may still owe some of its depth to one. It can also find a gain that a form hadn't taken, which puts that form too high. At −1, H was also searched throughout the cell as a hydroxyl beside two electrons that metals trap, mostly by drawing two metals together as the O between them made way. That search was at (¼, ¼, ¼), and passed over any form whose undoing left the glass itself lower. Each such form has its own correction for images. It had no hops, so how fast it arises is unknown. Hops between those minima were then tried in rounds, the likeliest to carry the flow first, by nudged elastic bands or from guessed saddles, and each saddle was converged and relaxed down both sides. It gets the lesser of their gains, and lies no lower than either. A converged elastic band also joins its own ends, at its top, and a low one that failed to was run longer, with twice the images. A band can step over a narrow saddle or a gain, or pass through a minimum or a hop that spans the cell, and so may join its ends too low. The search paired only minima whose O lie within 3.5 Å in the perfect film, and tried at most two hops between two O. But the film can shift two O together, so a last stage also allowed pairs whose O lie further apart, and any hop that was guessed to be low. It tried those that were likely to lower the way across, in up to six rounds. The long-range barrier is the top of the lowest way that was found from a site to its own periodic image, over the cell's lowest site, without the zero-point energy. The diffusivity D is that of one defect in equilibrium on the whole periodic network, as the mean of three axes. The search aims at the lowest way in any direction, so D is often that of one channel, which repeats from cell to cell. Rates are from harmonic transition-state theory with quantum modes and no thermal expansion, times Skodje and Truhlar's tunnelling factor for a parabolic barrier. A prefactor is one saddle's rate divided by exp(−barrier/kT), so it includes the zero-point energy, which the barrier leaves out. Every method's rate has r²SCAN's prefactor, in which any other mode within 15 cm⁻¹ of zero counts as 15. The modes are the whole cell's, at the search's settings. A site's share of the time includes its vibrations' free energy, and a rate from the lowest site counts only for that site's share. Only the sites and saddles that matter most were converged at 540 eV, and have their own hybrids and modes. The rest keep the search's energies, moved as those moved on average, though a hybrid can reorder them by a few tenths of an eV. A linear fit of ours, of the hybrids' energies to interatomic distances, then picked any further minima of charge +1 that a hybrid might put under the lowest, and up to three of those were converged too. One was passed over if it lay in another relaxed film, or if its own or a neighbour's undoing showed a gain in r²SCAN, or by that fit one of over half its depth in a hybrid. No value is the fit's. It also picked saddles to converge, where their assumed heights made a hybrid's way across seem too low or too high. A step's free energy is never taken as lower than that of either end. Where unconverged minima more than halved D in that way, the weightiest were converged too. A missed hop would make D too low, and a missed deeper site too high. A real film also has rarer and deeper sites than one cell, and other defects that trap, so fewer defects should move more slowly there. A formation energy has the Fermi level at the same method's conduction edge, with the atoms at rest, counts O from ½O₂ and H from ½H₂, and has Kumagai and Oba's correction for a charge's images, as the mean over the cell's converged structures at that charge. The level is the Fermi level at which the lowest forms that were found at the two charges tie, wherever they lie in the cell. It's counted from that edge, so one in the gap is negative. D at the edge is for the Fermi level at the conduction edge, if the proton freely becomes the cell's lowest hydride or, where that was searched, its lowest hydroxyl beside two trapped electrons, which are assumed not to move. It counts H's own three modes in each. A hydride can in fact hop, which may raise it by several decades where the (+1/−1) level is in the gap, while a lower form at −1 would lower it. In, Ga and Zn count as bonded to O within 2.65, 2.35 and 2.5 Å, and to H within 2.45, 2.2 and 2.25. A bond to O is broken or made if it passes that by 0.15 Å on both sides.", "film's_making": "The film is modelled by 8 cubic, periodic and stoichiometric cells of 154 atoms, with no surface and no hydrogen of their own. A learned potential cooled each from a melt, at 10 K/ps from 1,900 to 700 K, at no pressure. r²SCAN relaxed the cells to zero pressure, though a cube keeps a shear stress of about 1 GPa, and aged them: it put a vacancy (neutral, and +2) or a proton at each O, or a hydride beside each metal atom, relaxed, undid that and relaxed again, and kept any form that was over 0.04 eV lower with no O–O or metal–metal bond. A wider search can still find lower ones. A sputtered or ALD film isn't made so, and its structure may differ.", "known_errors": "In six cells of different compositions, r²SCAN's search went on with more starts at every O and about 70% more hops, but within its limits on which minima it pairs. That moved the barrier by at most 0.04 eV (3%), and D at 300 °C by at most 0.4 of a decade. An anneal by a learned potential, of 32 ps at up to 900 K, then led to a deeper site in two, by 0.12 and 0.18 eV (9 and 15% of the barrier, and about a decade in D), or in all six, by up to 0.5, if changes that span the cell count. In 14 cells the lowest site and the two weightiest saddles were converged again in a cell eight times as large, in r²SCAN at the lower cutoff and with no new search. The heights of 27 saddles moved by 0.12 eV (root mean square; 9% of the mean barrier), and by up to 0.3, while 1 didn't converge. None of those cells was of lowered density. Some of a site's depth in a hybrid may be a gain of the film's that r²SCAN lacks. The remaining tests were of single hops in such films. At the full cutoff and with opposite finite differences, 12 hops' r²SCAN prefactors moved by 0.08 of a decade (root mean square; 20%), but the harmonic approximation itself wasn't tested. At the same structures, 31 r²SCAN barriers differed in VASP by 0.05 eV (root mean square; 6%). Against the RPA at the same structures, 36 barriers of defects with H were on average 12% lower in r²SCAN, and 7 to 8% in HSE06 and DD-PBE0, while HISS's scattered by 12%. For 24 of bare vacancies, the root mean square difference was 5% in HSE06 and DD-PBE0, 10% in r²SCAN and 14% in HISS.", "lab_check": "For H⁺ in crystalline In₂O₃, HSE06's diffusivity at 450 °C was 6 times the measured one, within our bar of 30 times, but its activation energy was 44% (0.21 eV) too high, which misses our bar of 25%. In amorphous InGaZnO₄, HSE06's diffusivity (a geometric mean of eight cells) was off from four measured ones by a factor of 12 (from the logarithms' root mean square), within the bar of 30, being about 12 times too low at 100 °C and 19 times too high at 400. Its activation energy was 54% (0.44 eV) over the slope through those four, which misses the bar of 25%, and the other methods' were 46 to 68% over. The search was widened after the first comparison, in which HSE06 had a factor of 14 and 61%. The four are from one study, by way of a later paper's figure, of films rich in H whose ratio we took to be 1:1:1, and don't lie on one line: deuterium's slope up to 200 °C is 0.89 eV, and H's from 300 °C is 1.29. In crystalline ZnO, where we set no bar as measured slopes disagree, HSE06's diffusivity at 300 °C was about 85 times two measured ones, which traps may lower. Models of films' anneals and transistors' drift that were built on like calculations have missed their tests against measurements.", "cell": {"name": "cell 6", "atoms": "In7 Ga21 Zn42 O84", "side_Å": 12.43, "film's_density_g/cm³": 5.44, "defects_per_cm³": "5e+20"}, "search": "384 relaxations and 371 tried hops (11 of them in the last stage) gave 350 minima and 291 saddles that were kept. Of those, 7 sites and 10 tops were converged at 540 eV and kept, which in r²SCAN at 300 °C have 87% of the defect's time and 75% of the resistance. The main ones are given.", "lowest_sites": [{"site": "O 86 (GaZn2)", "hydrogen": [{"nearest_O_Å": 0.994, "next_O_Å": 1.59, "between_those_O_Å": 2.57, "nearest_O's_metals": "Zn at 1.87 Å (4 O), Zn at 1.94 Å (4 O)", "Bader_charge_e": 0.62}], "film's_change": {"furthest_move": "Ga by 0.82 Å", "move_over_0.5_Å": "1 Ga and 2 Zn", "bonds_broken": "1 Ga–O and 2 Zn–O", "bonds_made": "1 Ga–O and 3 Zn–O"}, "over_the_lowest_eV": {"r²SCAN": 0.0, "HSE06": 0.0, "DD-PBE0": 0.0, "HISS": 0.0, "HSE06, relaxed": 0.0}, "share_of_the_defect's_time_in_r²SCAN": {"100 °C": "4%", "400 °C": "3%"}}, {"site": "O 137 (Ga2Zn2)", "hydrogen": [{"nearest_O_Å": 0.981, "next_O_Å": 1.8, "between_those_O_Å": 2.74, "nearest_O's_metals": "Ga at 1.92 Å (4 O), Ga at 2.03 Å (5 O)", "Bader_charge_e": 0.62}], "film's_change": {"furthest_move": "Zn by 1.87 Å", "move_over_0.5_Å": "3 Zn, 8 O, 1 Ga and 1 In", "bonds_broken": "1 In–O, 3 Ga–O and 6 Zn–O", "bonds_made": "2 In–O, 3 Ga–O and 5 Zn–O"}, "over_the_lowest_eV": {"r²SCAN": 0.02, "HSE06": 0.1, "DD-PBE0": 0.12, "HISS": 0.12, "HSE06, relaxed": 0.1}, "share_of_the_defect's_time_in_r²SCAN": {"100 °C": "1%", "400 °C": "1%"}}, {"site": "O 100 (In2Zn2)", "hydrogen": [{"nearest_O_Å": 0.968, "next_O_Å": 2.25, "between_those_O_Å": 2.76, "nearest_O's_metals": "Zn at 2.00 Å (4 O), Zn at 2.09 Å (4 O), In at 2.24 Å (6 O)", "Bader_charge_e": 0.58}], "film's_change": {"furthest_move": "In by 1.00 Å", "move_over_0.5_Å": "1 In", "bonds_broken": "1 In–O", "bonds_made": "3 In–O and 1 Ga–O"}, "over_the_lowest_eV": {"r²SCAN": 0.02, "HSE06": 0.17, "DD-PBE0": 0.22, "HISS": 0.41, "HSE06, relaxed": 0.16}, "share_of_the_defect's_time_in_r²SCAN": {"100 °C": "50%", "400 °C": "28%"}}], "lowest_way_across_in_r²SCAN": {"steps": 16, "sites": "O 111 (Ga2Zn), O 75 (GaZn2), O 141 (GaZn2), O 142 (GaZn3), O 129 (GaZn2), O 126 (GaZn2), O 132 (InGaZn), O 111 (Ga2Zn)"}, "limiting_steps": [{"step": "the proton turns on its O", "top": "a saddle", "sites": ["GaZn2"], "H_moves_Å": 2.39, "film's_change": {"furthest_move": "O by 0.50 Å"}, "hydrogen": [{"nearest_O_Å": 0.963, "next_O_Å": 2.36, "between_those_O_Å": 3.03, "nearest_O's_metals": "Ga at 1.89 Å (4 O), Zn at 2.04 Å (4 O)", "Bader_charge_e": 0.55}], "atoms_within_3.5_Å_of_the_moving_H_xyz": "H 0.00 0.00 0.00; O -0.54 -0.68 0.41; Zn 0.22 0.11 -2.15; Zn 0.21 -0.42 2.29; O 1.88 -0.35 -1.39; Ga -1.76 -1.59 -0.72; O 2.02 0.28 1.81; O -2.24 1.82 -0.19; O -1.18 -1.13 -2.41; Zn 3.02 0.07 0.16; O -0.11 2.62 1.71; Zn 1.82 2.36 1.67; Zn -3.28 0.60 0.79; O 0.22 -2.40 2.46", "imaginary_wavenumber_cm⁻¹": 537, "over_the_lowest_site_eV": {"r²SCAN": 0.91, "HSE06": 1.02, "DD-PBE0": 1.04, "HISS": 1.09, "HSE06, relaxed": 1.03}, "prefactor_from_r²SCAN's_lowest_site_THz": {"100 °C": 160.0, "200 °C": 140.0, "300 °C": 140.0, "400 °C": 140.0}, "share_of_the_network's_resistance_in_r²SCAN": {"100 °C": "26%", "400 °C": "16%"}}, {"step": "the proton moves to another O", "top": "a saddle", "sites": ["Zn4", "In2Zn2"], "H_moves_Å": 2.49, "film's_change": {"furthest_move": "Zn by 0.83 Å", "move_over_0.5_Å": "1 Zn", "bonds_made": "1 Zn–O"}, "hydrogen": [{"nearest_O_Å": 1.211, "next_O_Å": 1.22, "between_those_O_Å": 2.42, "nearest_O's_metals": "Zn at 1.92 Å (3 O), Zn at 2.10 Å (4 O), Zn at 2.15 Å (4 O)", "Bader_charge_e": 0.6}], "atoms_within_3.5_Å_of_the_moving_H_xyz": "H 0.00 0.00 0.00; O 0.31 -0.91 -0.74; O -0.09 0.99 0.70; Zn 1.74 -0.92 0.54; Zn 0.01 1.74 -1.21; Zn -1.72 -1.63 -0.79; O -1.90 1.52 -1.18; In -2.18 1.35 0.93; O -2.72 -0.84 0.75; Zn 1.33 -1.01 -2.57; O 2.76 0.26 1.63; In 0.19 1.91 2.64; O 1.95 2.55 -0.85; O 0.73 1.45 -2.99", "over_the_lowest_site_eV": {"r²SCAN": 1.03, "HSE06": 1.11, "DD-PBE0": 1.15, "HISS": 1.24, "HSE06, relaxed": 1.1}, "share_of_the_network's_resistance_in_r²SCAN": {"100 °C": "19%", "400 °C": "4%"}, "sets_the_barrier_in": ["HISS"]}, {"step": "the proton turns on its O", "top": "a saddle", "sites": ["Zn4"], "H_moves_Å": 1.77, "film's_change": {"furthest_move": "O by 0.76 Å", "move_over_0.5_Å": "1 O", "bonds_made": "1 Zn–O"}, "hydrogen": [{"nearest_O_Å": 0.97, "next_O_Å": 2.25, "between_those_O_Å": 2.92, "nearest_O's_metals": "Zn at 1.97 Å (4 O), Zn at 2.00 Å (4 O), Zn at 2.32 Å (5 O)", "Bader_charge_e": 0.56}], "atoms_within_3.5_Å_of_the_moving_H_xyz": "H 0.00 0.00 0.00; O -0.53 0.78 -0.22; Zn 1.80 0.49 -1.13; O 0.95 -1.36 -1.53; Zn -2.14 0.14 0.73; O 1.06 -0.24 2.03; Zn 0.22 2.25 0.92; Zn -0.79 -2.25 -1.04; O 2.02 1.93 0.19; Zn 1.29 -2.08 1.41; O -2.51 -1.59 -0.09; Zn -2.23 0.94 -1.79; O -1.12 -0.20 -2.90; O -0.18 -3.12 0.64; O -2.37 0.20 2.55", "imaginary_wavenumber_cm⁻¹": 259, "over_the_lowest_site_eV": {"r²SCAN": 0.85, "HSE06": 0.96, "DD-PBE0": 1.01, "HISS": 1.13, "HSE06, relaxed": 0.96}, "prefactor_from_r²SCAN's_lowest_site_THz": {"100 °C": 210.0, "200 °C": 170.0, "300 °C": 160.0, "400 °C": 150.0}, "share_of_the_network's_resistance_in_r²SCAN": {"100 °C": "12%", "400 °C": "17%"}}, {"step": "the proton moves to another O", "top": "a saddle", "sites": ["InGaZn", "Ga2Zn"], "H_moves_Å": 1.93, "film's_change": {"furthest_move": "In by 0.84 Å", "move_over_0.5_Å": "1 In, 2 O and 1 Ga", "bonds_broken": "1 In–O and 1 Ga–O", "bonds_made": "1 In–O and 1 Zn–O"}, "hydrogen": [{"nearest_O_Å": 1.109, "next_O_Å": 1.38, "between_those_O_Å": 2.47, "nearest_O's_metals": "Ga at 1.85 Å (4 O), Zn at 2.03 Å (4 O)", "Bader_charge_e": 0.62}], "atoms_within_3.5_Å_of_the_moving_H_xyz": "H 0.00 0.00 0.00; O -0.46 -0.01 -1.01; O 0.26 0.21 1.34; Ga -2.00 0.71 -0.28; Zn -0.97 -0.79 2.34; Zn 2.38 -1.22 0.20; Zn -0.24 -1.75 -2.03; In 1.42 1.89 -1.44; O 1.11 2.55 0.42; O 1.05 -2.53 -0.73; Ga 0.90 1.77 2.07; O 2.60 0.17 -1.23; O -2.61 -0.05 1.29; O -1.15 -2.54 1.49; Ga 0.50 -3.04 0.98; O -1.97 2.49 -0.80; O 1.90 -2.20 1.81", "imaginary_wavenumber_cm⁻¹": 401, "over_the_lowest_site_eV": {"r²SCAN": 0.99, "HSE06": 1.09, "DD-PBE0": 1.13, "HISS": 1.25, "HSE06, relaxed": 1.08}, "prefactor_from_r²SCAN's_lowest_site_THz": {"100 °C": 30000.0, "200 °C": 14000.0, "300 °C": 9300.0, "400 °C": 6900.0}, "share_of_the_network's_resistance_in_r²SCAN": {"100 °C": "3%", "400 °C": "3%"}, "sets_the_barrier_in": ["r²SCAN", "HSE06", "DD-PBE0", "HSE06, relaxed"]}], "long-range_barrier_eV": {"r²SCAN": 0.99, "HSE06": 1.08, "DD-PBE0": 1.13, "HISS": 1.24, "HSE06, relaxed": 1.08}, "its_range_across_methods": {"eV": 0.25, "percent_of_their_mean": 23}, "that_barrier_plus_the_lowest_site's_formation_energy_eV": {"r²SCAN": 0.19, "HSE06": 0.43, "DD-PBE0": 0.88, "HISS": 0.82, "HSE06, relaxed": 0.45}, "level_(+1/−1)_between_the_lowest_forms,_with_H⁻_alone_at_−1,_from_the_conduction_edge_eV": {"r²SCAN": 0.77, "HSE06": 0.61, "DD-PBE0": 0.17, "HISS": 0.26, "HSE06, relaxed": 0.58}, "that_level_with_the_lower_of_H⁻_and_a_hydroxyl_beside_two_trapped_electrons_eV": {"r²SCAN": 0.51, "HSE06": 0.28, "DD-PBE0": -0.15, "HISS": 0.0, "HSE06, relaxed": 0.25}, "methods_agree_on_that_one's_sign": false, "diffusivity": {"100 °C": {"log10_of_D_in_cm²/s": {"r²SCAN": -13.4, "HSE06": -13.9, "DD-PBE0": -14.2, "HISS": -15.2, "HSE06, relaxed": -13.9}, "range_in_decades": 1.8, "log10_of_D_at_the_edge": {"r²SCAN": -13.4, "HSE06": -13.9, "DD-PBE0": -17.9, "HISS": -15.4, "HSE06, relaxed": -13.9}, "proton's_over_deuteron's_in_r²SCAN": 2.1}, "200 °C": {"log10_of_D_in_cm²/s": {"r²SCAN": -10.9, "HSE06": -11.3, "DD-PBE0": -11.5, "HISS": -12.1, "HSE06, relaxed": -11.3}, "range_in_decades": 1.3, "log10_of_D_at_the_edge": {"r²SCAN": -10.9, "HSE06": -11.3, "DD-PBE0": -14.2, "HISS": -12.4, "HSE06, relaxed": -11.3}, "proton's_over_deuteron's_in_r²SCAN": 1.7}, "300 °C": {"log10_of_D_in_cm²/s": {"r²SCAN": -9.3, "HSE06": -9.6, "DD-PBE0": -9.7, "HISS": -10.2, "HSE06, relaxed": -9.6}, "range_in_decades": 0.9, "log10_of_D_at_the_edge": {"r²SCAN": -9.3, "HSE06": -9.6, "HSE06, relaxed": -9.6}, "proton's_over_deuteron's_in_r²SCAN": 1.5}, "400 °C": {"log10_of_D_in_cm²/s": {"r²SCAN": -8.2, "HSE06": -8.4, "DD-PBE0": -8.5, "HISS": -8.9, "HSE06, relaxed": -8.4}, "range_in_decades": 0.7, "log10_of_D_at_the_edge": {"r²SCAN": -8.2, "HSE06": -8.4, "DD-PBE0": -10.1, "HISS": -9.0, "HSE06, relaxed": -8.4}, "proton's_over_deuteron's_in_r²SCAN": 1.4}}, "Arrhenius_fit_of_D": {"activation_energy_eV": {"r²SCAN": 0.86, "HSE06": 0.91, "DD-PBE0": 0.94, "HISS": 1.05, "HSE06, relaxed": 0.91}, "log10_of_D0_in_cm²/s": {"r²SCAN": -1.8, "HSE06": -1.7, "DD-PBE0": -1.5, "HISS": -1.0, "HSE06, relaxed": -1.7}}, "notes": ["The defect was undone at 57 minima of charge +1, and the film gained under 0.05 eV at each.", "At 2 of these sites and saddles the modes failed, or didn't suit a minimum or a saddle, so the others' stand in."], "run_times": ["rough r²SCAN relaxations of a search, in our DFT code, 59 runs (154 atoms): 45 to 180 s each on 4 vCPUs (AMD EPYC, Intel Xeon).", "rough r²SCAN searches for saddles, from guesses or nudged elastic bands, with their descents, in our DFT code, 120 runs (155 atoms): 640 to 3,375 s each on 4 vCPUs (AMD EPYC, Intel Xeon).", "rough r²SCAN nudged elastic bands with twice the images, and their saddles and descents, in our DFT code (155 atoms): 617 s on 8 vCPUs (AMD EPYC).", "rough r²SCAN searches for saddles, from guesses or nudged elastic bands, with their descents, in our DFT code, 11 runs (155 atoms): 139 to 509 s each on 8 vCPUs (AMD EPYC, Intel Xeon).", "rough r²SCAN relaxations of a search, in our DFT code, 4 runs (154 atoms): 25 to 61 s each on 8 vCPUs (AMD EPYC).", "r²SCAN relaxation and single point, in our DFT code, 7 runs (155 atoms): 12 to 23 s each on one H200.", "single points in HSE06, DD-PBE0, HISS, with the search for lower states, in our DFT code, 16 runs (155 atoms): 34 to 50 s each on one H200.", "HSE06 relaxation and single point, in our DFT code, 7 runs (155 atoms): 19 to 29 s each on one H200.", "the whole cell's rough r²SCAN force constants, by finite differences, in our DFT code, 16 runs (155 atoms): 96 to 145 s each on one H200.", "r²SCAN saddle search and single point, in our DFT code, 9 runs (155 atoms): 12 to 24 s each on one H200.", "HSE06 saddle search and single point, in our DFT code, 9 runs (155 atoms): 23 to 35 s each on one H200.", "the molecule H₂ in each method, in our DFT code (2 atoms): 46 s on one H200.", "r²SCAN saddle search and single point, in our DFT code (155 atoms): 287 s on 8 vCPUs (Intel Xeon).", "single points in HSE06, DD-PBE0, HISS, with the search for lower states, in our DFT code (155 atoms): 59 s on one H100.", "HSE06 saddle search and single point, in our DFT code (155 atoms): 29 s on one H100.", "the whole cell's rough r²SCAN force constants, by finite differences, in our DFT code (155 atoms): 121 s on one H100."]}